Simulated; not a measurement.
{"formula": "Sr3CaCu2O6", "space_group": "Cm", "property": "dielectric response", "method": {"name": "r²SCAN finite displacements for the vibrations and the Born charges, by forces and Berry phases, and HSE06 perturbation theory for the electronic permittivity, at 0 K, in its magnetic order and averaged over that order's domains", "program": "dft", "known_error": "In our tests of this method on magnetic insulators in which HSE06 gave a value, most of them with a U, the electronic permittivity was typically 5% from the measured one (12 crystals, whose mean errors reached 10%), and the static one typically 7% (15, many measured at room temperature, whose mean errors reached 21%)."}, "notes": ["Perturbation theory here doesn't take r²SCAN with spin, so the electronic permittivity is HSE06's, on the same structure.", "The indices and the reflectance, at normal incidence, hold well below the gap and above the vibrations, and the polarisability is by Clausius and Mossotti's relation. A single permittivity is a mean over directions, and the single index and the reflectance follow from the mean electronic permittivity. The principal indices are listed lowest first, and the birefringence is their spread.", "Tensors have x along a and y in the plane of a and b, and a Born tensor is that of the atom at its site's listed position, with a row for each direction of the field. An element's sites are numbered in the structure's order.", "The listed frequencies are harmonic, at Γ and transverse, with each degenerate set given once. Stability away from Γ wasn't calculated.", "The static permittivity is for a cell that keeps its shape, so it leaves out any part from a piezoelectric strain.", "The remaining notes are on the crystal's structure and ground state.", "r²SCAN can choose the wrong magnetic order, or give one to a crystal that really has none."], "caution": "Some of these results are doubtful; see the notes after them.", "values": {"static_permittivity": 12.3, "electronic_permittivity": 4.19, "ionic_permittivity": 8.1, "refractive_index": 2.05, "principal_refractive_indices": [1.879, 2.042, 2.205], "birefringence": 0.327, "reflectance_below_the_gap": 0.118, "electronic_polarisability_Å3_per_formula_unit": 20.6, "static_permittivity_tensor": [[10.7, 0, -0.6], [0, 13.6, 0], [-0.6, 0, 12.5]], "electronic_permittivity_tensor": [[4.12, 0, 0.16], [0, 4.86, 0], [0.16, 0, 3.57]], "born_charges_e": [{"site": "Sr1", "mean": 2.47, "tensor": [[2.57, 0, 0], [0, 2.32, 0], [0, 0, 2.52]]}, {"site": "Sr2", "mean": 2.49, "tensor": [[2.51, 0, -0.01], [0, 2.34, 0], [-0.01, 0, 2.6]]}, {"site": "Sr3", "mean": 2.47, "tensor": [[2.55, 0, -0.01], [0, 2.26, 0], [-0.02, 0, 2.6]]}, {"site": "Ca", "mean": 2.42, "tensor": [[2.49, 0, 0], [0, 2.29, 0], [0, 0, 2.48]]}, {"site": "Cu1", "mean": 1.49, "tensor": [[1.69, 0, 0.39], [0, 2.54, 0], [0.4, 0, 0.23]]}, {"site": "Cu2", "mean": 1.46, "tensor": [[1.62, 0, 0.47], [0, 2.55, 0], [0.46, 0, 0.21]]}, {"site": "O1", "mean": -2.05, "tensor": [[-1.39, 0, 0], [0, -3.19, 0], [0.01, 0, -1.58]]}, {"site": "O2", "mean": -2.05, "tensor": [[-1.43, 0, 0.08], [0, -3.21, 0], [0.08, 0, -1.52]]}, {"site": "O3", "mean": -2.21, "tensor": [[-2.69, 0, -0.2], [0, -2.02, 0], [-0.19, 0, -1.91]]}, {"site": "O4", "mean": -2.19, "tensor": [[-2.66, 0, -0.26], [0, -1.99, 0], [-0.26, 0, -1.92]]}, {"site": "O5", "mean": -2.15, "tensor": [[-2.62, 0, -0.25], [0, -1.94, 0], [-0.25, 0, -1.88]]}, {"site": "O6", "mean": -2.14, "tensor": [[-2.64, 0, -0.21], [0, -1.95, 0], [-0.21, 0, -1.83]]}], "infrared_active_frequencies_cm-1": [115, 116, 121, 125, 143, 149, 149, 152, 160, 176, 177, 188, 215, 224, 231, 244, 257, 299, 306, 311, 325, 339, 347, 363, 379, 389, 407, 430, 470, 497, 515, 557, 561], "permittivity_that_each_adds": [0.0, 0.01, 0.0, 0.01, 0.01, 0.37, 0.0, 0.6, 0.89, 1.48, 0.01, 0.01, 0.69, 0.1, 0.21, 0.2, 0.04, 0.16, 0.76, 0.2, 0.03, 0.88, 0.02, 0.0, 0.11, 0.07, 0.51, 0.05, 0.21, 0.01, 0.13, 0.06, 0.27], "other_optical_frequencies_cm-1": [], "highest_polar_longitudinal_frequency_cm-1": 639}, "structure": {"cell": {"a": 12.984, "b": 3.881, "c": 6.897, "beta": 105.38}, "sites": [["Sr", "2a", 0, 0, 0], ["Sr", "2a", 0.002, 0, 0.4969], ["Sr", "2a", 0.2964, 0, 0.6463], ["Ca", "2a", 0.2959, 0, 0.1459], ["Cu", "2a", 0.649, 0, 0.3141], ["Cu", "2a", 0.6499, 0, 0.8316], ["O", "2a", 0.1521, 0, 0.3156], ["O", "2a", 0.1526, 0, 0.8334], ["O", "2a", 0.4906, 0, 0.2435], ["O", "2a", 0.4941, 0, 0.7446], ["O", "2a", 0.8041, 0, 0.3887], ["O", "2a", 0.804, 0, 0.9119]], "relaxed_in": "r²SCAN", "starting_structure": "a calculated one from the Materials Project"}, "ground_state": {"method": "r²SCAN", "program": "dft", "energy_above_hull_meV_per_atom": 11, "magnetic_order": "antiferromagnetic"}, "notes_on_the_results": {"notes": ["Of the 8.10 that the ions add to the mean permittivity, 1.48 comes from the vibration at 176 cm⁻¹ (kinetic energy 37% Cu, 27% Ca, 20% Sr and 16% O), 0.89 from that at 160 cm⁻¹ (30% Cu, 27% Sr, 27% O and 17% Ca) and 0.88 from that at 339 cm⁻¹ (83% O and 15% Cu). The lowest vibration that adds 0.1 or more is at 149 cm⁻¹ (44% Cu, 37% Sr and 13% O), and adds 0.37. The polar vibrations' mean frequency, weighted by what each adds and taken over inverse squares, is 213 cm⁻¹.", "The lowest optical vibration's kinetic energy is 85% Sr and 12% Ca, and the highest one's 88% O and 12% Cu.", "Where the gap without exact exchange is narrow or closed, as it is here, HSE06's electronic permittivity can be far off.", "Whether it has a gap depends on its magnetic state, since it is a metal in at least one other that was tried.", "For comparison, the crystal was relaxed again and calculated wholly in PBEsol, with a U of 7 eV on Cu. Its volume there is 1.4% smaller. Its gap on the k-mesh is then 1.20 eV. That gives a mean electronic permittivity of 6.61 and a static one of 15.5, with the lowest vibration at 109 cm⁻¹. That relaxation, and any run in PBEsol with phonons or Berry phases, count in this record's times, but not in its values.", "The remaining notes are on the crystal's structure and ground state.", "Without a U, the gap in r²SCAN of a compound with moments on an open d shell can be several times too narrow."]}, "run_times": {"this_property": ["r²SCAN finite-difference Γ-point phonons with their ground state (24 atoms, 80 k-points, spin-polarised): 39 min on 16 vCPUs (Intel Xeon).", "r²SCAN single point with Berry-phase polarisation, 73 runs (24 atoms, 180 k-points, spin-polarised): 44 s to 3.5 min each on 16 vCPUs, summing to 2.2 h.", "HSE06 single point (24 atoms, 36 k-points, spin-polarised): 2.9 min on 16 vCPUs (Intel Xeon).", "HSE06 DFPT permittivity and Born charges with their ground state (24 atoms, 36 k-points, further k-points of its own for the field's response, spin-polarised): 20 min on 32 vCPUs (Intel Xeon).", "PBEsol+U single point, 3 runs (24 atoms, spin-polarised): from 14 s (36 k-points) to 50 s (120 k-points) on 16 vCPUs (AMD EPYC), summing to 80 s.", "PBEsol+U single point, 2 runs (24 atoms, 18 k-points, spin-polarised, light settings): 12 to 17 s each on 4 vCPUs (AMD EPYC).", "PBEsol+U search for the lowest filling of the orbitals, 2 runs (24 atoms, 12 k-points, spin-polarised, light settings): 17 to 23 s each on 4 vCPUs (AMD EPYC).", "PBEsol+U relaxation (24 atoms, 36 k-points, spin-polarised, 5 steps): 28 s on 16 vCPUs (AMD EPYC).", "PBEsol+U single point with band energies, 3 runs (24 atoms, 120 k-points, spin-polarised): from 43 s (bands at 30 k-points) to 90 s (bands at 141 k-points) on 16 vCPUs (AMD EPYC), summing to 3.4 min.", "PBEsol+U DFPT Γ-point phonons, permittivity and Born charges with their ground state (24 atoms, 80 k-points, further k-points of its own for the field's response, spin-polarised): 12 min on 16 vCPUs (Intel Xeon).", "Together these used 62 vCPU-hours."]}}